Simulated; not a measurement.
{"formula": "YCuIn", "space_group": "P-62m", "property": "Raman spectrum", "method": {"name": "harmonic modes at Γ, from force constants by perturbation theory in r²SCAN", "program": "The DFT code, with our own scripts for the modes and their symmetries", "known_error": "In our tests on 8 metals, half of 23 measured Raman lines were met within 2.1%, but three were 13 to 15% off."}, "notes": ["The lines' areas aren't calculated.", "The k-points can move a metal's low modes far: in our tests a denser mesh raised one by half in one metal, and made a large imaginary one real in another."], "caution": "Some of these results are doubtful; see the notes after them.", "values": {"lines_allowed_by_symmetry": 10, "strongest_line_cm-1": null, "strongest_line_percent_of_area": null, "strongest_line_efficiency_1e-9_per_cm_per_sr": null, "total_efficiency_1e-9_per_cm_per_sr": null, "lines": [{"frequency_cm-1": 101, "symmetry": "E′", "kinetic_energy_and_motion": "In 43%, Cu 34%, Y 23%"}, {"frequency_cm-1": 102, "symmetry": "A1′", "kinetic_energy_and_motion": "Y 51%, In 49%"}, {"frequency_cm-1": 103, "symmetry": "E″", "kinetic_energy_and_motion": "In 84%, Y 16%"}, {"frequency_cm-1": 113, "symmetry": "E′", "kinetic_energy_and_motion": "In 47%, Y 31%, Cu 23%"}, {"frequency_cm-1": 126, "symmetry": "E″", "kinetic_energy_and_motion": "Y 84%, In 16%"}, {"frequency_cm-1": 146, "symmetry": "E′", "kinetic_energy_and_motion": "Cu 74%, In 15%"}, {"frequency_cm-1": 152, "symmetry": "E′", "kinetic_energy_and_motion": "Cu 66%, Y 34%"}, {"frequency_cm-1": 158, "symmetry": "E′", "kinetic_energy_and_motion": "Cu 66%, In 27%"}, {"frequency_cm-1": 168, "symmetry": "A1′", "kinetic_energy_and_motion": "In 51%, Y 49%"}, {"frequency_cm-1": 172, "symmetry": "E′", "kinetic_energy_and_motion": "Y 62%, In 24%"}], "optical_modes_by_where_symmetry_allows_them": {"Raman": "2A1′ + 2E″", "infrared": "3A2″", "Raman and infrared": "6E′", "neither Raman nor infrared": "A1″ + 2A2′"}}, "structure": {"cell": {"a": 7.488, "c": 3.878}, "sites": [["Y", "3f", 0.4096, 0, 0], ["Cu", "1a", 0, 0, 0], ["Cu", "2d", "1/3", "2/3", 0.5], ["In", "3g", 0.7449, 0, 0.5]], "relaxed_in": "r²SCAN", "starting_structure": "a calculated one from the Materials Project"}, "ground_state": {"method": "r²SCAN", "program": "dft", "energy_above_hull_meV_per_atom": 0, "magnetic_order": "none"}, "notes_on_the_results": {"notes": ["In r²SCAN the crystal has no gap, so any laser would be in resonance.", "A separate calculation of its harmonic spectrum, by frozen waves, found no imaginary mode at its own wavevectors."]}, "run_times": {"this_property": ["r²SCAN DFPT Γ-point phonons with their ground state (9 atoms, 637 k-points): 26 min on 16 vCPUs (Intel Xeon)."]}}